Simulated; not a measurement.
{"formula": "Hf2ON2", "space_group": "P1", "property": "point defect", "of": {"defect": "N vacancy", "site": ["N", "1a", 0.7433, 0.4907, 0.9544]}, "method": {"name": "r²SCAN supercell at one k-point, searched from several starting structures in PBEsol, relaxed in VASP, given its energies by single points in our DFT code, corrected for its size, and set against HSE06's band edges", "program": "VASP 6.6.1 for the supercells' structures, with our DFT code for their energies, our DFT code for the band edges and the permittivity, and pydefect 0.10.1 for the correction", "known_error": "Seven anion vacancies' levels were 0.6 eV from measured ones on average; formation energies were 0.5 eV off for Schottky and Frenkel pairs, nearly all in halides, and a like calculation of neutral oxygen vacancies was 0.8 eV off. All those tests but the oxygen vacancies' had VASP's energies for the supercells, and not our DFT code's. The cells weren't relaxed again in our DFT code, which would usually change the energies only slightly. A capture's relaxation and emission peak are more sensitive to that."}, "notes": ["Charges from +3 to −1 were calculated, in a supercell of 80 atoms whose images lie 10.0 Å apart. There, at one mean-value k-point, away from Γ, VASP relaxed 13 defect structures with PBEsol, and then, with r²SCAN, the best at each charge that the defect held. A relaxation stops, often at its first step in the second functional, once it is predicted to gain under 4 meV more in the first or 8 meV in the second, and that gain is counted. One that runs out of steps may have up to 50 meV left. The size correction (after Kumagai and Oba) uses a static permittivity of 24 to 26 by axis. Of three sites it is on the one that is lowest at a charge of +3, by 0.25 and 0.33 eV in PBEsol. Its other charges were started only there, and on another site its levels may differ. Of the 16 sites that N has, only three were calculated.", "The remaining notes are on the crystal's structure and ground state.", "The gap in r²SCAN is typically 20 to 30% too narrow, by our tests."], "caution": "Some of these results are doubtful; see the notes after them.", "structure": {"cell": {"a": 8.684, "b": 8.703, "c": 8.708, "alpha": 109.33, "beta": 109.51, "gamma": 109.39}, "sites": [["Hf", "1a", 0, 0, 0], ["Hf", "1a", 0.0101, 0.5, 0.5016], ["Hf", "1a", 0.036, 0.2511, 0.7815], ["Hf", "1a", 0.2265, 0.4716, 0.2614], ["Hf", "1a", 0.2621, 0.2144, 0.4668], ["Hf", "1a", 0.2725, 0.7152, 0.9689], ["Hf", "1a", 0.3003, 0.0375, 0.7523], ["Hf", "1a", 0.4831, 0.7432, 0.7117], ["Hf", "1a", 0.5101, 0.001, 0.4894], ["Hf", "1a", 0.5303, 0.5073, 0.0077], ["Hf", "1a", 0.5488, 0.2533, 0.2856], ["Hf", "1a", 0.7275, 0.9585, 0.2493], ["Hf", "1a", 0.7551, 0.7825, 0.5299], ["Hf", "1a", 0.7696, 0.2968, 0.0369], ["Hf", "1a", 0.7929, 0.5306, 0.7409], ["Hf", "1a", 0.9803, 0.7546, 0.2206], ["O", "1a", 0.0552, 0.9895, 0.766], ["O", "1a", 0.0639, 0.7807, 0.0134], ["O", "1a", 0.2375, 0.7772, 0.7392], ["O", "1a", 0.2675, 0.2704, 0.7287], ["O", "1a", 0.2849, 0.238, 0.2262], ["O", "1a", 0.2885, 0.5127, 0.0482], ["O", "1a", 0.5558, 0.0291, 0.7769], ["O", "1a", 0.7884, 0.2304, 0.2672], ["N", "1a", 0.0089, 0.4627, 0.7349], ["N", "1a", 0.024, 0.5448, 0.2754], ["N", "1a", 0.2409, 0.9575, 0.475], ["N", "1a", 0.2532, 0.4657, 0.5156], ["N", "1a", 0.4645, 0.9669, 0.2257], ["N", "1a", 0.4765, 0.727, 0.45], ["N", "1a", 0.5003, 0.2602, 0.0321], ["N", "1a", 0.5177, 0.7343, 0.9622], ["N", "1a", 0.5436, 0.2743, 0.5446], ["N", "1a", 0.7433, 0.4907, 0.9544], ["N", "1a", 0.7447, 0.7663, 0.7746], ["N", "1a", 0.7518, 0.7271, 0.2706], ["N", "1a", 0.7752, 0.5336, 0.4843], ["N", "1a", 0.7886, 0.047, 0.5361], ["N", "1a", 0.9653, 0.2254, 0.984], ["N", "1a", 0.9786, 0.0157, 0.2351]], "relaxed_in": "r²SCAN", "starting_structure": "a calculated one from the Materials Project"}, "values": {"host_band_gap_eV": 3.16, "stable_charges": null, "transition_levels": [{"charges": "+3/+2", "above_valence_band_eV": 1.47, "below_conduction_band_eV": 1.69}, {"charges": "+2/+1", "above_valence_band_eV": null, "below_conduction_band_eV": null}, {"charges": "+1/0", "above_valence_band_eV": null, "below_conduction_band_eV": null}], "formation_energy_with_fermi_level_at_valence_band_top_eV": {"+3": -3.33, "+2": -1.87, "+1": 0.04, "0": null}, "formation_energy_with_fermi_level_in_mid_gap_eV": 1.29, "growth_for_these_energies": {"favours_the_defect": "most", "chemical_potentials_from_elements_at_0_K_eV": {"N": -1.5}, "in_equilibrium_with": ["solid Hf₃N₄ from the Materials Project", "solid Hf₇N₈ from OQMD"]}, "opposite_growth": {"chemical_potentials_from_elements_at_0_K_eV": {"N": -1.03}, "in_equilibrium_with": ["N₂ gas at 1000 K and 1 bar"], "adds_to_formation_energy_eV": 0.47}, "unpaired_electrons": {"+3": 0, "+2": 1, "+1": 0, "0": null}, "capture_of_a_carrier": {"charge_before": 3, "captures": "electron", "zero_phonon_line_eV": 1.69, "relaxation_energy_eV": 0.7, "mean_phonon_energy_meV": 49, "huang_rhys_factor": 14.5, "classical_barrier_to_nonradiative_capture_eV": 0.35, "emission_peak_if_radiative_eV": 0.99, "emission_width_at_300_K_eV": 0.51}}, "ground_state": {"method": "r²SCAN", "program": "our DFT code", "energy_above_hull_meV_per_atom": 6, "magnetic_order": "none"}, "notes_on_the_results": {"notes": ["Aligned by the mean electrostatic potential, HSE06's valence-band top lies 0.46 eV below r²SCAN's, and its conduction-band bottom 0.25 eV above r²SCAN's, whose gap is 2.45 eV with the supercell's settings. These values leave out spin–orbit coupling, which hardly changes the ground state's gap. Unless it is said below, a deep level stays put while those edges move, so its depth changes by that edge's shift.", "The formation energies and levels are from single points in our DFT code with r²SCAN, at the same k-point, on the structures that VASP relaxed: the perfect cell's and the defect's at charges of +3, +2, +1, 0 and −1. The elements' energies are our DFT code's too, as the chemical potentials are. The structures, the spins, the orbitals that decide which states count and the relaxation that follows a capture are VASP's. So are r²SCAN's own gap and band edges above.", "It isn't known whether the defect can turn negative.", "At a charge of +3, its 4 nearest Hf (at first 2.09 to 2.24 Å away) move about 0.25 Å outwards. At a charge of +2, with one unpaired electron and 48% of the atoms' spin on three Hf, its 4 nearest Hf (at first 2.09 to 2.24 Å away) move about 0.15 Å outwards. At a charge of +1, its 4 nearest Hf (at first 2.09 to 2.24 Å away) move about 0.1 Å outwards. At a charge of 0, with one unpaired electron and 46% of the atoms' spin on two Hf, its 4 nearest Hf (at first 2.09 to 2.24 Å away) move about 0.05 Å outwards.", "These energies put the crystal 3 meV per atom above its competing phases of other formulas, which is within the functional's error, so it is taken as level with them, which narrows the chemical potentials' range or fixes them.", "At a charge of +3 the defect can capture an electron from the conduction-band bottom, which frees 1.69 eV. The atoms then move, by 3.1 amu^½ Å in mass-weighted distance, and give 0.70 eV to phonons, so the emission peaks at 0.99 eV. Of that relaxation, 0.20 eV is the correction for the cell's size, mostly for the ions' polarisation beyond it. The motion and its forces are only those within the cell. By the forces that set off that motion, the phonons' mean energy is 49 meV, and so the Huang–Rhys factor is 14. That makes the band 0.44 eV wide at half its height in the cold, and 0.51 eV at 300 K. The two states' parabolas cross 0.35 eV up, which is the classical barrier to capture without light. Any error in HSE06's gap passes into these energies. Stiff modes rule the phonons' mean energy, so the Huang–Rhys factor is a lower bound. In our tests in GaN, this method's emission peaks were 0.15 to 0.9 eV too low.", "These numbers aren't settled, and are only for information. With the Fermi level at the valence-band top, the formation energy came out at 6.15 eV at a charge of −1.", "N₂ and O₂ are taken as no richer than at 1000 K and 1 bar, and all else is at 0 K. With the Fermi level near enough to the valence-band top its energy is below zero, so it would form until it had pushed the Fermi level back.", "HSE06 often makes so wide a gap too narrow, by a few tenths of an eV or, in the widest, by over 2 eV, so levels may lie further from one edge or both than is given, and one just inside the true gap may be missed. The edges' error also passes into the formation energies of charged states, and of those with a shallow or localised carrier.", "At some charges this defect may be lower with a carrier that traps itself beside it, since such a trap wasn't sought at every charge. So the values that this is likeliest to change aren't given, and the others are for the structures that were found.", "The remaining notes are on the crystal's structure and ground state.", "The crystal lies 6 meV per atom above another structure of this formula, one from the Materials Project in space group P1 too but with its atoms arranged differently."]}, "run_times": {"this_property": ["Our DFT code, r²SCAN single point (40 atoms, 3×3×3 k-mesh): 17 s on 16 vCPUs (AMD EPYC).", "Our DFT code, HSE06 single point with band energies (40 atoms, 3×3×3 k-mesh, bands at 3 k-points): 11 min on 32 vCPUs (Intel Xeon).", "Our DFT code, r²SCAN single point with band energies (40 atoms, 48 k-points, bands at 4 k-points): 1.7 min on 16 vCPUs (Intel Xeon).", "Our DFT code, r²SCAN DFPT Γ-point phonons, permittivity and Born charges with their ground state (40 atoms, 3×3×3 k-mesh, further k-points of its own for the field's response): 9.5 min on 16 vCPUs (AMD EPYC).", "pydefect, finite-size charge corrections, 17 runs: 2 to 3 s each on 4 vCPUs, summing to 42 s.", "Our DFT code, r²SCAN single point, 6 runs (1 k-point): from 89 s (79 atoms, charged cell) to 4.1 min (79 atoms, spin-polarised) on 4 vCPUs (Intel Xeon), summing to 15 min.", "Its runs, timed or not, include those on the perfect crystal, and any on an element, but not those behind its hull of competing phases."]}}